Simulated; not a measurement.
{"formula": "Ca2MgSi2O7", "space_group": "P-42_1m", "property": "the elastic constants, and the bulk, shear and Young's moduli, in HSE06+D3", "method": {"name": "small strains in HSE06, starting from the crystal as relaxed in HSE06+D3", "program": "dft", "run_in": "HSE06+D3", "as_run": ["The DFT code strained the relaxed crystal in HSE06+D3. Its stresses are corrected for a coarse k-mesh by runs of r²SCAN+rVV10."], "in_general": "The crystal is relaxed in HSE06, with D3 dispersion if its ground state is in HSE06+D3 or has layers, chains or molecules, and strained slightly along each independent direction, in its magnetic order. Each cell's atoms are relaxed on a coarse k-mesh, and r²SCAN's change of stress on a fine one corrects for that, except in magnetic, correlated or nearly gapless insulators. The moduli are Hill's means at 0 K. The DFT code relaxes the crystal and each strained cell's atoms, and gives the stresses. Our own scripts combine them and fit the constants."}, "notes": ["The DFT code strained the relaxed crystal in HSE06+D3. Its stresses are corrected for a coarse k-mesh by runs of r²SCAN+rVV10."], "structure": {"cell": {"a": 7.758, "c": 4.947}, "sites": [["Ca", "4e", 0.1676, 0.6676, 0.4953], ["Mg", "2a", 0, 0, 0], ["Si", "4e", 0.3587, 0.8587, 0.0691], ["O", "2c", 0, 0.5, 0.8134], ["O", "4e", 0.358, 0.858, 0.7469], ["O", "8f", 0.0819, 0.1839, 0.7795]], "relaxed_in": "HSE06+D3", "starting_structure": "a calculated one from the Materials Project"}, "values": {"bulk_modulus_in_HSE06+D3_in_GPa": 101, "shear_modulus_in_HSE06+D3_in_GPa": 42, "Young's_modulus_in_HSE06+D3_in_GPa": 112}, "notes_on_the_results": {"notes": ["Elastic constants in GPa (atoms relaxed under strains of about 1%, x along a and y in the plane of a and b): C₁₁ = 164, C₁₂ = 90.9, C₁₃ = 57.1, C₃₃ = 171, C₄₄ = 30.6, C₆₆ = 64.8.", "A polycrystal, by Hill's mean: bulk modulus 101 GPa, shear modulus 42.5 GPa, Young's modulus 112 GPa, Poisson's ratio 0.32.", "Held at HSE06+D3's lattice and not its own, and with its atoms relaxed, r²SCAN+rVV10 gives a bulk modulus of 106 GPa and a shear modulus of 44.5 GPa."]}, "run_times": {"this_calculation": ["r²SCAN+rVV10 relaxation in a fixed cell for the elastic constants, 5 runs (24 atoms, 72 k-points): from 29 s (6 steps) to 1.8 min (7 steps) on 16 vCPUs (AMD EPYC), summing to 5.1 min.", "HSE06+D3 relaxation in a fixed cell for the elastic constants, 4 runs (24 atoms, 12 k-points): from 1.7 min (6 steps) to 3.9 min (5 steps) on 16 vCPUs (AMD EPYC), summing to 12 min.", "r²SCAN+rVV10 single point for the elastic constants, 6 runs (24 atoms): from 9 s (12 k-points) to 51 s (72 k-points) on 4 vCPUs, summing to 2.5 min.", "r²SCAN+rVV10 single point for the elastic constants, 2 runs (24 atoms, 72 k-points): 15 to 17 s each on 16 vCPUs (AMD EPYC).", "Together these used 4.9 vCPU-hours."]}}